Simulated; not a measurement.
{"formula": "SrCo4Al8", "space_group": "I4/mmm", "property": "Bader charges", "method": {"name": "r²SCAN, with Bader's analysis of the density", "program": "our DFT code", "known_error": "In our tests on over 100 crystals, our DFT code's and VASP's mean charges of an element differed by 0.01 e in the median, and by about 0.3 e at most, in perchlorates, where our DFT code's match a calculation with all the electrons."}, "notes": ["Sites are numbered by element in the order of the structure's list, and are given only where an element's atoms differ by 0.05 e or more.", "A Bader charge is not an oxidation state: in a salt it's usually smaller, and in an alloy it also counts how the atoms share the space.", "Our own script averages the atoms' charges, and gives any maximum of the density on a bond between two like atoms of a non-metal or metalloid to those atoms.", "Electrons between the atoms, as in an electride, count as an atom's unless the density has a maximum there.", "The remaining notes are on the crystal's structure and ground state.", "r²SCAN puts the magnetic metals Cr, Fe and Co too low in energy beside many of their compounds, so one that has been made can seem unstable, most of all where that element is among its competing phases.", "r²SCAN can give a metal moments that are too large, or that the real one lacks, and can choose the wrong order."], "caution": "The crystal's structure or ground state is in some doubt; see the notes after the results.", "structure": {"cell": {"a": 8.763, "c": 4.972}, "sites": [["Sr", "2a", 0, 0, 0], ["Co", "8f", 0.25, 0.25, 0.25], ["Al", "8i", 0.3469, 0, 0], ["Al", "8j", 0.2749, 0.5, 0]], "relaxed_in": "r²SCAN", "starting_structure": "a guess, made by putting other elements into a known structure and scaling its cell"}, "values": {"mean_charges_e": {"Sr": 1.18, "Co": -1.84, "Al": 0.77}, "charges_of_unlike_sites_e": {"Al1": 0.63, "Al2": 0.92}, "mean_basin_volumes_Å3": {"Sr": 16.1, "Co": 19.8, "Al": 11.9}}, "ground_state": {"method": "r²SCAN", "program": "our DFT code", "energy_above_hull_meV_per_atom": 125, "magnetic_order": "ferromagnetic", "kind_of_order_is_decided_in_this_method": false}, "notes_on_the_results": {"notes": ["The remaining notes are on the crystal's structure and ground state.", "The magnetic order is undecided, since the lowest states are too close to rank with confidence."]}, "run_times": {"this_property": ["Our DFT code, r²SCAN single point with Bader charges (13 atoms, 500 k-points, spin-polarised): 31 s on 16 vCPUs (AMD EPYC)."]}}